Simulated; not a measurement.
{"formula": "Nb3Mn3C", "space_group": "I4_1md", "property": "electric field gradients and quadrupole couplings", "method": {"name": "r²SCAN", "program": "dft", "known_error": "In our tests on 74 crystals, none a known magnet or with a U, 83 quadrupole couplings lay typically 10% from the measured ones, but small ones can be far off, and in four salts with nearly degenerate d orbitals Fe's Mössbauer splittings were mostly 1.6 to 3 times too large."}, "notes": ["The gradients are for atoms at rest. Vzz is the tensor's principal value of largest size. A coupling is the size of eQVzz/h, for the isotope's tabulated quadrupole moment Q (Stone, IAEA, INDC(NDS)-0833, 2021). A site's number counts its element's sites in the structure's order.", "The gradients are those of the magnetic state, whose order, uneven filling of the orbitals or slight distortion can give a site a gradient or an asymmetry that the structure's symmetry forbids. Where it makes a site's atoms differ, the largest is given. An NQR line leaves out the hyperfine field of that order, which would split it.", "The remaining notes are on the crystal's structure and ground state.", "A non-collinear magnetic order, of which none was calculated, may be lower.", "r²SCAN can give a metal moments that are too large, or that the real one lacks, and can choose the wrong order.", "r²SCAN's large moments on Mn made several metals' volumes over 5% too large in our tests."], "caution": "Some of these results are doubtful; see the notes after them.", "values": {"sites": {"Nb1": {"Vzz_1e21_V_per_m2": -8.71, "asymmetry": 0.03, "Vzz_axis": "at right angles to c", "isotope": "93Nb", "quadrupole_coupling_size_MHz": 67.4, "highest_NQR_line_MHz": 11.2}, "Nb2": {"Vzz_1e21_V_per_m2": -7.66, "asymmetry": 0.22, "Vzz_axis": "at right angles to c", "isotope": "93Nb", "quadrupole_coupling_size_MHz": 59.3, "highest_NQR_line_MHz": 9.84}, "Nb3": {"Vzz_1e21_V_per_m2": -10.2, "asymmetry": 0.31, "Vzz_axis": "at 19° to its shortest bond (to C)", "isotope": "93Nb", "quadrupole_coupling_size_MHz": 79.3, "highest_NQR_line_MHz": 13.1}, "Mn1": {"Vzz_1e21_V_per_m2": 0.32, "asymmetry": 0.62, "isotope": "55Mn", "quadrupole_coupling_size_MHz": 2.56, "highest_NQR_line_MHz": 0.721}, "Mn2": {"Vzz_1e21_V_per_m2": 0.77, "asymmetry": 0.16, "isotope": "55Mn", "quadrupole_coupling_size_MHz": 6.11, "highest_NQR_line_MHz": 1.82}, "Mn3": {"Vzz_1e21_V_per_m2": -1.41, "asymmetry": 0.28, "isotope": "55Mn", "quadrupole_coupling_size_MHz": 11.3, "highest_NQR_line_MHz": 3.33}, "C": {"Vzz_1e21_V_per_m2": 0.22, "asymmetry": 0.31}}}, "structure": {"cell": {"a": 8.279, "c": 11.704}, "sites": [["Nb", "4a", 0, 0, 0], ["Nb", "4a", 0, 0, 0.3796], ["Nb", "16c", 0.1852, 0.1876, 0.1788], ["Mn", "8b", 0, 0.168, 0.5944], ["Mn", "8b", 0, 0.2384, 0.8101], ["Mn", "8b", 0, 0.3407, 0.0035], ["C", "8b", 0, 0.2463, 0.3052]], "relaxed_in": "r²SCAN", "starting_structure": "a calculated one from the Alexandria database"}, "ground_state": {"method": "r²SCAN", "program": "dft", "energy_above_hull_meV_per_atom": 0, "magnetic_order": "ferrimagnetic"}, "notes_on_the_results": {"notes": ["By Löwdin's projections, Nb1's d orbitals hold 4.30 electrons, and dxy + dx²−y² − (dxz + dyz)/2 − dz² is +0.15, with z along the axis of Vzz; Nb2's d orbitals hold 4.30 electrons, and dxy + dx²−y² − (dxz + dyz)/2 − dz² is +0.13, with z along the axis of Vzz; Nb3's d orbitals hold 4.27 electrons, and dxy + dx²−y² − (dxz + dyz)/2 − dz² is +0.06, with z along the axis of Vzz. These counts move charge from anions to cations, so they compare only between sites with like neighbours, and to about 0.03 electron. A positive imbalance makes Vzz more positive, but uneven p orbitals, which aren't counted, often outweigh it.", "At Mn1, Mn2, Mn3 and C, a coarser mesh of k-points may change the gradient by up to a quarter, or by 0.04 × 10²¹ V/m² where it is small.", "The remaining notes are on the crystal's structure and ground state.", "The crystal's relaxation began in space group Fd-3m with 28 atoms in the primitive cell, and didn't keep that symmetry."]}, "run_times": {"this_property": ["r²SCAN single point with electric field gradients, 2 runs (28 atoms, spin-polarised): 71 s (5×5×5 k-mesh) and 3.5 min (7×7×7 k-mesh) on 16 vCPUs.", "r²SCAN single point (28 atoms, 6×6×6 k-mesh, spin-polarised): 3.0 min on 16 vCPUs (Intel Xeon).", "Together these used 2.0 vCPU-hours."]}}